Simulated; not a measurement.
{"formula": "CsS3", "space_group": "P-1", "property": "orbital make-up of the electronic states", "method": {"name": "r²SCAN+rVV10, with Löwdin's projections of the states", "program": "our DFT code", "known_error": "In our tests on 61 crystals, our DFT code and VASP agreed within 0.05 eV on a centre and 1 point on a share nine times in ten, but another choice of orbitals often changes a share by 10 to 60% of itself, and typically moves a centre by 0.1 eV, or by 0.3 for an early metal's d and 0.7 for a metal's p."}, "notes": ["Our DFT code projects the states on free atoms' orbitals, made orthogonal by Löwdin's method, and our own script averages over energy, so counts and shares are approximate.", "A shell's centre is the mean energy of the middle 80% of its filled states, over all its element's atoms, and its marks are the means around their 10% and 90% points. Its count includes its share of the bonds, so a formally empty shell has one too.", "Energies are from the valence-band top, and states are counted down to −17 eV. A shell may have gaps between its marks, so its centre is a mean and needn't be a level. Weight in a distant band can pull a mark far out, and the centre too.", "The shares of the highest filled and the lowest empty state are means over any states that are degenerate with them. Those within 0.3 eV can differ, since a flatter band nearby can outweigh that state.", "The rest of the states lies in shells that aren't named, such as most elements' outer s, or in no orbital, as between the atoms. Most metals' empty p shells aren't projected on, so their neighbours' counts and shares take in part of that weight.", "The empty d shell of Cs isn't projected on, so the other atoms' shares take in part of that weight.", "These states are calculated without spin–orbit coupling, which would split Cs 5p.", "The remaining notes are on the crystal's structure and ground state.", "The gap in r²SCAN+rVV10 is typically 20 to 30% too narrow, by our tests."], "values": {"filled_shells": {"Cs 5p": {"electrons_per_atom": 6.0, "centre_eV": -8.19, "lower_mark_eV": -8.4, "upper_mark_eV": -7.8}, "S 3p": {"electrons_per_atom": 4.3, "centre_eV": -3.38, "lower_mark_eV": -8.4, "upper_mark_eV": -0.6}}, "shares_within_0.3_eV_of_the_valence_band_top_percent": {"S 3p": 95, "the rest": 5}, "shares_within_0.3_eV_of_the_conduction_band_bottom_percent": {"S 3p": 74, "the rest": 26}, "shares_of_the_highest_filled_state_percent": {"S 3p": 94, "the rest": 6}, "shares_of_the_lowest_empty_state_percent": {"S 3p": 74, "the rest": 26}}, "structure": {"cell": {"a": 4.598, "b": 9.148, "c": 11.563, "alpha": 85.32, "beta": 84.54, "gamma": 89.32}, "sites": [["Cs", "2i", 0.0491, 0.3292, 0.403], ["Cs", "2i", 0.1024, 0.6957, 0.1128], ["S", "2i", 0.2015, 0.0097, 0.7082], ["S", "2i", 0.3598, 0.213, 0.133], ["S", "2i", 0.3604, 0.9677, 0.8712], ["S", "2i", 0.4163, 0.6078, 0.8322], ["S", "2i", 0.4702, 0.3479, 0.6468], ["S", "2i", 0.495, 0.1365, 0.5994]], "relaxed_in": "r²SCAN+rVV10", "starting_structure": "a measured one from the Crystallography Open Database"}, "ground_state": {"method": "r²SCAN+rVV10", "program": "our DFT code", "energy_above_hull_meV_per_atom": 0, "magnetic_order": "none"}, "notes_on_the_results": {"notes": ["The highest energy at which Cs 5p holds most of the states is −7.89 eV, and the next band begins 1.20 eV above that."]}, "run_times": {"this_property": ["Our DFT code, r²SCAN+rVV10 single point with density of states (16 atoms, 54 k-points, 360-point k-mesh for the density of states): 51 s on 16 vCPUs (AMD EPYC)."]}}